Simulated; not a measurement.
{"formula": "Nb6NiAs2", "space_group": "P-62m", "property": "electric field gradients and quadrupole couplings", "method": {"name": "r²SCAN", "program": "our DFT code", "known_error": "In our tests on 74 crystals, 83 quadrupole couplings of various elements lay typically 10% from the measured ones, and within 25% four times in five, though small ones can be far off."}, "notes": ["The gradients are for atoms at rest. Vzz is the tensor's principal value of largest size. A coupling is the size of eQVzz/h, for the isotope's tabulated quadrupole moment Q (Stone, IAEA, INDC(NDS)-0833, 2021). A site's number counts its element's sites in the structure's order.", "The gradient at Ni is less sure than the known error says. In our repeats of gradients over 0.3 × 10²¹ V/m² that passed our other checks, our DFT code's and VASP's sizes differed by over a quarter at 17 of 48 sites of Ni and 12 of 44 of Ir, against 4% of all others."], "caution": "Some of these results are doubtful; see the notes after them.", "structure": {"cell": {"a": 7.01, "c": 3.511}, "sites": [["Nb", "3f", 0.4112, 0, 0], ["Nb", "3g", 0.7516, 0, 0.5], ["Ni", "1a", 0, 0, 0], ["As", "2d", "1/3", "2/3", 0.5]], "relaxed_in": "r²SCAN", "starting_structure": "a calculated one from the Alexandria database"}, "values": {"sites": {"Nb1": {"Vzz_1e21_V_per_m2": -9.13, "asymmetry": 0.79, "isotope": "93Nb", "quadrupole_coupling_size_MHz": 70.7, "highest_NQR_line_MHz": 11.2}, "Nb2": {"Vzz_1e21_V_per_m2": 2.96, "asymmetry": 0.53, "isotope": "93Nb", "quadrupole_coupling_size_MHz": 22.9, "highest_NQR_line_MHz": 3.73}, "Ni": {"Vzz_1e21_V_per_m2": -2.8, "asymmetry": 0.0, "isotope": "61Ni", "quadrupole_coupling_size_MHz": 11.0, "highest_NQR_line_MHz": 5.49}, "As": {"Vzz_1e21_V_per_m2": 1.54, "asymmetry": 0.0, "Vzz_axis": "along c", "isotope": "75As", "quadrupole_coupling_size_MHz": 11.6, "highest_NQR_line_MHz": 5.8}}}, "ground_state": {"method": "r²SCAN", "program": "our DFT code", "energy_above_hull_meV_per_atom": 64, "magnetic_order": "none"}, "notes_on_the_results": {"notes": ["By Löwdin's projections, As's p orbital along the axis of Vzz holds 1.22 electrons, and the two across it 1.23 each on average. These counts move charge from anions to cations, so they compare only between sites with like neighbours, and to about 0.03 electron. In our tests an imbalance of under 0.2 electron followed the gradient poorly.", "At Nb1, Nb2 and Ni, a coarser mesh of k-points may change the gradient by up to a quarter, or by 0.04 × 10²¹ V/m² where it is small."]}, "run_times": {"this_property": ["Our DFT code, r²SCAN single point with electric field gradients (9 atoms, 3,312 k-points): 40 s on 16 vCPUs (Intel Xeon).", "Our DFT code, r²SCAN single point with electric field gradients (9 atoms, 1,458 k-points): 70 s on 4 vCPUs (Intel Xeon).", "Our DFT code, r²SCAN single point (9 atoms, 686 k-points): 53 s on 4 vCPUs (Intel Xeon).", "Together these used 19 vCPU-minutes."]}}